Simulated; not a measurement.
{"formula": "BaCa2MgPt", "space_group": "P4/mmm", "property": "relaxed structure and formation energy", "method": {"name": "r²SCAN", "program": "our DFT code", "known_error": "On alloys and other crystals with few anions or none in our tests, it missed measured formation enthalpies by 0.05 eV per atom and volumes by 1.5% on average. Its competing phases and elements may have used any of our builds. Put on one zero, their energies agreed within 0.13 meV per atom in nine of ten, but about one magnetic run in fifty ended in another state."}, "notes": ["A learned potential took the relaxation's first steps, and DFT finished it. No distortion of lower symmetry was looked for, except any that an order of spins or orbitals brings, so the crystal may be unstable against one.", "The values with spin–orbit coupling rest on a further run, with no atom moved and the spins started along c. All the others leave it out. In our tests on six compounds, our DFT code and VASP differed by 0.01 eV per atom on average in the coupling's effect on the formation energy.", "The hull is built from a list of measured and predicted phases of these elements, in the same method. Most of those were relaxed by a learned potential and then loosely by DFT, which in a few left the potential's cell as it was.", "In our tests the cohesive energies of 22 transition metals missed by 0.4 eV per atom on average, and a compound carries its elements' errors in proportion.", "The states at the Fermi level are averaged over about 0.1 eV.", "The formation energy is relative to bcc Ba, fcc Ca, hcp Mg and fcc Pt.", "Our list of phases has no other structure of this formula, so none was compared.", "r²SCAN can give a metal moments that are too large, or that the real one lacks, and can choose the wrong order."], "structure": {"cell": {"a": 5.628, "c": 5.373}, "sites": [["Ba", "1a", 0, 0, 0], ["Ca", "2e", 0, 0.5, 0.5], ["Mg", "1c", 0.5, 0.5, 0], ["Pt", "1d", 0.5, 0.5, 0.5]], "relaxed_in": "r²SCAN", "before_relaxation": {"source": "a calculated one from the Alexandria database", "space_group": "P4/mmm", "cell": {"a": 5.675, "c": 5.319}, "sites": [["Ba", "1a", 0, 0, 0], ["Ca", "2e", 0, 0.5, 0.5], ["Mg", "1c", 0.5, 0.5, 0], ["Pt", "1d", 0.5, 0.5, 0.5]]}}, "values": {"formation_energy_eV_per_atom": -0.458, "energy_above_hull_meV_per_atom": 81, "cohesive_energy_eV_per_atom": 3.18, "band_gap_eV": 0.0, "states_at_fermi_level_per_eV_per_atom": 0.48, "unenhanced_sommerfeld_coefficient_mJ_per_K2_per_mol_of_atoms": 1.13, "density_g_per_cm3": 4.26, "volume_Å3_per_atom": 34.03, "magnetic_order": "ferromagnetic", "kind_of_order_is_decided_in_this_method": true, "net_moment_μB_per_formula_unit": 0.75, "formation_energy_with_spin_orbit_eV_per_atom": -0.439, "band_gap_with_spin_orbit_eV": 0.0, "states_at_fermi_level_with_spin_orbit_per_eV_per_atom": 0.49, "dimensions_of_bonding": 3, "is_polar": false, "nearest_neighbours_Å": {"Mg–Pt": 2.69, "Ca–Pt": 2.81, "Ba–Ca": 3.89}, "neighbours": {"Ba": "8 Ca at 3.89 Å and 4 Mg at 3.98 Å [cuboctahedron]", "Ca": "2 Pt at 2.81 Å (180° apart), 4 Ba at 3.89 Å and 4 Mg at 3.89 Å", "Mg": "2 Pt at 2.69 Å (180° apart), 8 Ca at 3.89 Å and 4 Ba at 3.98 Å", "Pt": "2 Mg at 2.69 Å and 4 Ca at 2.81 Å"}, "shortest_distances_of_other_pairs_Å": {"Ca–Ca": 3.98}, "lowest_mixture_of_other_formulas": [{"formula": "Ca5Pt2", "space_group": "C2/c", "share_of_atoms": 0.35, "formation_energy_eV_per_atom": -0.738, "structure_is_from": "the Materials Project"}, {"formula": "CaMgPt", "space_group": "Pnma", "share_of_atoms": 0.3, "formation_energy_eV_per_atom": -0.872, "structure_is_by_analogy": true}, {"formula": "Ba", "share_of_atoms": 0.2}, {"formula": "CaMg2", "space_group": "P6_3/mmc", "share_of_atoms": 0.15, "formation_energy_eV_per_atom": -0.131, "structure_is_from": "the Materials Project"}], "energy_above_that_mixture_meV_per_atom": 81}, "run_times": {"relaxation_and_ground_state": ["The learned potential PET-MAD, first guess at the structure, which DFT may not use (5 atoms): 11 s on 4 vCPUs (Intel Xeon).", "Our DFT code, r²SCAN single point, 11 runs: from 8 s (5 atoms, 200 k-points, light settings) to 75 s (10 atoms, 128 k-points, spin-polarised, light settings) on 4 vCPUs, summing to 5.2 min.", "Our DFT code, r²SCAN single point, 2 runs (spin-polarised): 20 s (10 atoms, 294 k-points) and 29 s (20 atoms, 64 k-points, light settings) on 16 vCPUs (AMD EPYC).", "Our DFT code, r²SCAN relaxation (5 atoms, 250 k-points, spin-polarised, 4 steps): 9 s on 16 vCPUs (AMD EPYC).", "Our DFT code, r²SCAN single point with band energies (5 atoms, 500 k-points, bands at 128 k-points, spin-polarised): 12 s on 16 vCPUs (AMD EPYC).", "Our DFT code, r²SCAN single point with density of states (5 atoms, 108 k-points, 864-point k-mesh for the density of states, spin-polarised): 16 s on 4 vCPUs (AMD EPYC).", "Our DFT code, r²SCAN+SOC single point with density of states (5 atoms, 108 k-points, 864-point k-mesh for the density of states): 32 s on 16 vCPUs (AMD EPYC).", "Together these used 50 vCPU-minutes."]}}